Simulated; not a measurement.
{"formula": "Sr2MgPd4Ge3", "space_group": "P-4m2", "property": "relaxed structure and formation energy", "method": {"name": "r²SCAN", "program": "dft", "known_error": "On alloys and other crystals with few anions or none in our tests, it missed measured formation enthalpies by 0.05 eV per atom and volumes by 1.5% on average. Its competing phases and elements may have used any of our builds. Put on one zero, their energies agreed within 0.13 meV per atom in nine of ten, but about one magnetic run in fifty ended in another state."}, "notes": ["A learned potential took the relaxation's first steps, and DFT finished it. No distortion of lower symmetry was looked for, except any that an order of spins or orbitals brings, so the crystal may be unstable against one.", "The hull is built from a list of measured and predicted phases of these elements, in the same method. Most of those were relaxed by a learned potential and then loosely by DFT, which in a few left the potential's cell as it was.", "In our tests the cohesive energies of 22 transition metals missed by 0.4 eV per atom on average, and a compound carries its elements' errors in proportion.", "The states at the Fermi level are averaged over about 0.1 eV.", "A label such as Pd1 counts that element's sites, in the structure's order.", "Our list of phases has no other structure of this formula, so none was compared."], "structure": {"cell": {"a": 4.371, "c": 10.517}, "sites": [["Sr", "2g", 0, 0.5, 0.2566], ["Mg", "1a", 0, 0, 0], ["Pd", "1c", 0.5, 0.5, 0.5], ["Pd", "1d", 0, 0, 0.5], ["Pd", "2g", 0, 0.5, 0.8623], ["Ge", "1b", 0.5, 0.5, 0], ["Ge", "2g", 0, 0.5, 0.622]], "relaxed_in": "r²SCAN", "before_relaxation": {"source": "a calculated one from the Alexandria database", "space_group": "P-4m2", "cell": {"a": 4.394, "c": 10.668}, "sites": [["Sr", "2g", 0, 0.5, 0.257], ["Mg", "1a", 0, 0, 0], ["Pd", "1c", 0.5, 0.5, 0.5], ["Pd", "1d", 0, 0, 0.5], ["Pd", "2g", 0, 0.5, 0.8613], ["Ge", "1b", 0.5, 0.5, 0], ["Ge", "2g", 0, 0.5, 0.6218]]}}, "values": {"formation_energy_eV_per_atom": -0.722, "energy_above_hull_meV_per_atom": 30, "cohesive_energy_eV_per_atom": 4.06, "band_gap_eV": 0.0, "states_at_fermi_level_per_eV_per_atom": 0.52, "unenhanced_sommerfeld_coefficient_mJ_per_K2_per_mol_of_atoms": 1.23, "density_g_per_cm3": 6.97, "volume_Å3_per_atom": 20.1, "magnetic_order": "none", "dimensions_of_bonding": 3, "is_polar": false, "nearest_neighbours_Å": {"Pd–Ge": 2.53, "Mg–Pd": 2.62, "Sr–Pd": 3.33}, "neighbours": {"Sr": "8 Pd (4 at 3.33 and 4 at 3.37 Å), 6 Ge (4 at 3.34 and 2 at 3.47 Å) and 2 Mg at 3.47 Å [1 more Ge at 3.84 Å]", "Mg": "4 Pd at 2.62 Å, 4 Ge at 3.09 Å and 4 Sr at 3.47 Å [distorted cuboctahedron]", "Pd1 and Pd2": "4 Ge at 2.53 Å, 4 Pd at 3.09 Å and 4 Sr at 3.37 Å", "Pd3": "3 Ge (1 at 2.53 and 2 at 2.62 Å), 2 Mg at 2.62 Å and 4 Sr at 3.33 Å", "Ge1": "4 Pd at 2.62 Å, 4 Mg at 3.09 Å and 4 Sr at 3.47 Å [distorted cuboctahedron]", "Ge2": "5 Pd at 2.53 Å and 4 Sr at 3.34 Å [1 more Sr at 3.84 Å]"}, "lowest_mixture_of_other_formulas": [{"formula": "Sr3Pd4Ge4", "space_group": "Immm", "share_of_atoms": 0.55, "formation_energy_eV_per_atom": -0.773, "structure_is_from": "OQMD"}, {"formula": "SrPd2Ge2", "space_group": "I4/mmm", "share_of_atoms": 0.25, "formation_energy_eV_per_atom": -0.731, "structure_is_from": "the Materials Project"}, {"formula": "MgPd", "space_group": "Pm-3m", "share_of_atoms": 0.2, "formation_energy_eV_per_atom": -0.717, "structure_is_from": "the Materials Project"}], "energy_above_that_mixture_meV_per_atom": 30}, "notes_on_the_results": {"notes": ["The formation energy is relative to fcc Sr (ferromagnetic in r²SCAN, unlike the real metal; the moments lower that metal by about 8 meV per Sr atom), hcp Mg, fcc Pd (ferromagnetic in r²SCAN, unlike the real metal; the moments lower that metal by about 10 meV per Pd atom) and diamond Ge.", "No lower state came from starting with parallel or opposed spins."]}, "run_times": {"relaxation_and_ground_state": ["The learned potential PET-MAD, first guess at the structure, which DFT may not use (10 atoms): 13 s on 4 vCPUs (AMD EPYC).", "r²SCAN single point, 12 runs (10 atoms): from 13 s (192 k-points, light settings) to 40 s (192 k-points, spin-polarised, light settings) on 4 vCPUs (AMD EPYC), summing to 4.6 min.", "r²SCAN single point, 2 runs (20 atoms, spin-polarised, light settings): 13 s (98 k-points) and 24 s (128 k-points) on 16 vCPUs (AMD EPYC).", "r²SCAN relaxation (10 atoms, 196 k-points, 5 steps): 14 s on 16 vCPUs (AMD EPYC).", "r²SCAN single point with band energies (10 atoms, 256 k-points, bands at 115 k-points): 17 s on 16 vCPUs (AMD EPYC).", "Together these used 38 vCPU-minutes."]}}